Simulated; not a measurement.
{"formula": "PdCu14As", "space_group": "Amm2", "property": "plasma frequency and Fermi velocity", "method": {"name": "r²SCAN", "program": "The DFT code and BoltzTraP2 26.3.1", "known_error": "In our tests on 28 metals, its plasma frequencies missed the measured ones by 13% in the median and were mostly too high, most of all in the magnets Fe and FeSn, at 1.7 and 2.6 times the measured."}, "notes": ["BoltzTraP2 interpolated the bands from 3376 irreducible k-points. The sums over the Fermi surface are at 300 K, without spin–orbit coupling. The plasma frequency is Drude's, unscreened. All electrons are taken to have one mean free path λ, which isn't calculated. Correlations that make electrons heavier are left out."], "structure": {"cell": {"a": 8.405, "b": 5.108, "c": 8.942}, "sites": [["Pd", "2a", 0, 0, 0], ["Cu", "2b", 0.5, 0, 0.1737], ["Cu", "2b", 0.5, 0, 0.6723], ["Cu", "4c", 0.2526, 0, 0.336], ["Cu", "4c", 0.2583, 0, 0.836], ["Cu", "4d", 0, 0.249, 0.7497], ["Cu", "4e", 0.5, 0.2481, 0.4222], ["Cu", "8f", 0.259, 0.2497, 0.0895], ["As", "2a", 0, 0, 0.4994]], "relaxed_in": "r²SCAN", "starting_structure": "a calculated one from the Alexandria database"}, "values": {"plasma_frequency_eV": 4.78, "rms_fermi_velocity_1e5_m_per_s": 5.53, "resistivity_times_mean_free_path_1e-16_ohm_m2": 12.9, "lowest_plasma_frequency_eV": 4.62, "highest_plasma_frequency_eV": 4.9, "resistivity_times_mean_free_path_along_best_axis_1e-16_ohm_m2": 12.3, "resistivity_times_mean_free_path_along_worst_axis_1e-16_ohm_m2": 13.3}, "ground_state": {"method": "r²SCAN", "program": "dft", "energy_above_hull_meV_per_atom": 43, "magnetic_order": "none"}, "notes_on_the_results": {"notes": ["The plasma frequency is 4.90 eV along a, 4.82 along c and 4.62 along b, with a root mean square of 4.78. On their own k-mesh, these sums have 0.34 states per eV and atom at the Fermi level.", "The resistivity times λ is 12.3 × 10⁻¹⁶ Ω m² along a, 13.1 along c and 13.3 along b, with a harmonic mean of 12.9."]}, "run_times": {"this_property": ["r²SCAN single point with band energies, 17 runs (16 atoms, 256 k-points): from 37 s (bands at 78 k-points) to 3.2 min (bands at 482 k-points) on 16 vCPUs, summing to 30 min.", "BoltzTraP2, band interpolation and Boltzmann transport, 4 runs (16 atoms, 6 bands): from 4 s (78 irreducible k-points) to 21 s (1,328 irreducible k-points) on 4 vCPUs (AMD EPYC), summing to 37 s.", "BoltzTraP2, band interpolation and Boltzmann transport (16 atoms, 6 bands, 3,376 irreducible k-points): 35 s on 32 vCPUs (AMD EPYC).", "Together these used 8.3 vCPU-hours."]}}